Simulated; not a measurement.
{"formula": "SrPt6Au6", "space_group": "Immm", "property": "optical response and colour of a metal", "method": {"name": "r²SCAN", "program": "dft", "known_error": "In our tests on 21 metals, its reflectance near 633 nm missed the measured one by 4 percentage points in the median, but by 19 to 28 in copper, TiN and AuAl₂, and in an earlier test by 38 in VN."}, "notes": ["The spectrum is that of independent particles, without local fields or spin–orbit coupling. The free electrons' damping isn't calculated, but taken as 0.1 eV. The transitions between bands are smeared by 0.1 eV, and their lifetimes, which would smooth peaks and dips, are left out.", "A reflectance is a flat surface's at normal incidence, and the colour is that of its mirror reflection in daylight. They and ε are means over polarisations. The film is free-standing and has that mean ε, and the sunlight is AM1.5G. The sphere is far smaller than the wavelength, and a value for a range is a mean over photon energy.", "r²SCAN puts the filled d bands of Au too high, so any transitions from them begin too low, in a true metal by some tenths of an eV.", "The lowest plasmon is taken as the first energy at which ε₁ rises through zero with an ε₂ under 2, or under 5 if that zero is sharp."], "structure": {"cell": {"a": 5.443, "b": 9.277, "c": 9.342}, "sites": [["Sr", "2a", 0, 0, 0], ["Pt", "4h", 0, 0.2605, 0.5], ["Pt", "8k", 0.25, 0.25, 0.25], ["Au", "4g", 0, 0.3323, 0], ["Au", "4i", 0, 0, 0.346], ["Au", "4j", 0.5, 0, 0.1945]], "relaxed_in": "r²SCAN", "starting_structure": "a calculated one from the Alexandria database"}, "values": {"unscreened_plasma_energy_of_free_electrons_eV": 4.39, "least_unscreened_plasma_energy_over_polarisations_eV": 4.18, "polarisation_of_plasmon_and_onset": "none, as they are those of the mean ε", "lowest_plasmon_eV": null, "interband_onset_eV": null, "reflectance_percent": {"450 nm": 54, "550 nm": 57, "633 nm": 61, "650 nm": 62}, "permittivity_at_633_nm": {"ε1": -7.2, "ε2": 17}, "interband_ε2": {"0.5 eV": 103, "0.75 eV": 51, "1 eV": 31, "1.25 eV": 34, "1.5 eV": 24, "2 eV": 16, "3 eV": 9.6, "5 eV": 6.4}, "plasmonic_quality_−ε1/ε2_at_633_nm": 0.42, "colour_CIELAB": {"L*": 81, "a*": 1, "b*": 3, "C*": 3}, "sunlight_absorbed_by_an_opaque_piece_percent": 35, "daylight_through_a_10_nm_film_percent": 27, "width_of_hyperbolic_range_eV": 0.0, "absorption_of_a_small_sphere_in_water_um2_per_um3": {"400 to 700 nm": 20, "700 to 1350 nm": 4.5}, "mean_interband_ε2_from_800_to_2500_nm": 43}, "ground_state": {"method": "r²SCAN", "program": "dft", "energy_above_hull_meV_per_atom": 40, "magnetic_order": "none"}, "notes_on_the_results": {"notes": ["The free electrons' plasma energy is 4.39 eV (4.5 along a, 4.2 along b and 4.4 along c). The mean ε₁ first rises through zero at 6.01 eV, but with an ε₂ of 4.3 that is too damped to count as a plasmon. With such a loss a zero counts only if its width is under a fifth of its energy, and this one's width is more than that energy. The mean ε has no plasmon up to 24 eV.", "The mean ε₂ of the transitions between bands is already over 1 at 0.3 eV, the lowest energy that is looked at, so no onset is given.", "At 633 nm, depending on the polarisation, it reflects 61% along a, 60% along b and 63% along c, a contrast of 3 points.", "The absorption of a small sphere of it in water has no strong, clear peak between 0.5 and 5 eV, but rises to 78 μm² per μm³ by 5 eV. The sphere's plasmon needs ε₁ near −3.5 and a small ε₂.", "From 5.78 eV to 7.15 eV, ε₁ is negative for one polarisation and positive for another, and that is the widest of several such stretches. But to count as hyperbolic it has to be larger in size than ε₂ in both, and no such range is 0.05 eV wide. Within that stretch it comes nearest at 6.60 eV, where ε is −0.48 + 4.0i along a, 0.49 + 4.5i along b and 0.53 + 4.2i along c."]}, "run_times": {"this_property": ["r²SCAN single point with independent-particle optics (13 atoms, 256 k-points, 128-point k-mesh for the optics, 222 bands, k·p interpolation between the k-points): 2.6 min on 4 vCPUs (AMD EPYC)."]}}